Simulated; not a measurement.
{"film": "amorphous Ga–Zn oxide (Ga:Zn = 2:1)", "defect": "one H in an oxygen vacancy", "method": "Plane-wave PAW DFT in VASP 6.6.1, with the potentials In_d, Ga_d_GW, Zn, O and H, at 450 eV, in a periodic amorphous cell of about 72 metal atoms, made self-consistent at the one k-point (¼, ¼, ¼). Each run begins with a rough one in PBEsol, which in a charged cell gives a BRMIX warning, as it starts from neutral atoms. Every run is a single point at a structure that r²SCAN relaxed in our DFT code, in a cell that a learned potential had quenched. A defect's structure is a minimum from a search about one site. It needn't be the lowest there, nor its charge the stable one. The cell has one defect for about 100 O, and a uniform background cancels any charge. Its O are matched to the perfect film's by the least movement, which also names any vacant site, and a distance from the defect is from the nearest of that site and its H. r²SCAN and LAK are meta-GGAs, and HSE06 is a screened hybrid. A quadrupole coupling, as NMR sees it, is C_Q = eQV_zz/h, where V_zz is the largest principal value in size of the electric field gradient at the nucleus, with the atoms at rest and no spin. η is that tensor's asymmetry, from 0 to 1, and near 1 the sign of C_Q means little. Q is 2.85783 for ²H, −25.58 for ¹⁷O, 772 for ¹¹⁵In, 107 for ⁷¹Ga and 122 for ⁶⁷Zn, in mb (Pyykkö, Mol. Phys. 116, 1328, 2018), the last good to 8%. The cores are frozen, so their polarisation is left out. The atoms described are any H, any hydroxyl's O, the nearest metal to any H on metal and, where electrons are trapped, the nearby metal or pair of metals whose spheres gain most s electrons in r²SCAN. Beside an H, those must also match the metals that hold the electrons in our DFT code. If that leaves no O or no metal, the most changed one is added, which is that within 4 Å whose 1s level the defect moves most, up or down. In, Ga and Zn count as bonded to O within 2.65, 2.35 and 2.5 Å, and to H within 2.45, 2.2 and 2.25, and H to O within 1.3.", "film's_making": "The film is modelled by 8 cubic, periodic and stoichiometric cells of 168 atoms, with no surface and no hydrogen of their own. A learned potential cooled each from a melt, at 10 K/ps from 1,900 to 700 K, at no pressure. r²SCAN relaxed the cells to zero pressure, though a cube keeps a shear stress of about 1 GPa, and aged them: it put a vacancy (neutral, and +2) or a proton at each O, or a hydride beside each metal atom, relaxed, undid that and relaxed again, and kept any form that was over 0.04 eV lower with no O–O or metal–metal bond. A wider search can still find lower ones. A sputtered or ALD film isn't made so, and its structure may differ.", "known_errors": "Against PySCF's r²SCAN with all electrons in 11 small molecules, the gradients at In, Ga and Zn were on average 10 to 12% too small with the usual potentials, and 2 to 4% with semicore ones, which free the next s and p shells. With either they were about 4% too small at O, and 3% too large at H. In four cells of amorphous InGaZnO₄, semicore potentials raised In's by 10%, Ga's by 9% and Zn's by 4%. No value here is corrected for that. In five defects' cells with the usual potentials, a cutoff of 600 eV or four k-points moved an element's in r²SCAN by under 1% on average. No larger cell was tried, and no second code has repeated a film.", "lab_check": "Against seven measured couplings of Zn, Ga and O in crystalline oxides and hydroxides, r²SCAN's median miss was 20%, which misses our bar of 15%, LAK's 20% and HSE06's 18%. r²SCAN's were 20 to 26% too small at three Ga, 43% at the one Zn, and up to 17% too large at three O. With semicore potentials, which we tried afterwards, its median miss was 18%. We found none at In or H, or in a film.", "series": "Quadrupole couplings: single H atoms in oxygen vacancies in amorphous Ga–Zn oxide (Ga:Zn = 2:1)", "cell": {"name": "cell 8, site 160", "atoms_with_no_defect": "Ga48 Zn24 O96", "side_Å": 12.94, "film's_density_g/cm³": 5.08}, "charge": "−1", "hydrogen_is": "H on metal", "metals_about_the_vacant_site_in_the_perfect_film": "Ga2Zn", "atoms_within_4_Å_of_the_defect_or_described_below,_by_their_numbers_in_this_cell,_xyz_in_Å": "the vacant site: 0.02 0.02 0.09; H 167: 0.00 0.00 0.00; Ga 33: 0.74 -1.45 -0.11; Zn 60: 0.45 1.59 -0.57; O 108: 2.53 -0.47 -0.52; O 74: 0.52 2.43 1.16; O 165: -1.15 -2.43 -0.01; O 100: -2.14 -0.36 1.87; O 83: 0.92 -1.82 -1.95; O 152: -1.16 2.48 -1.22; O 91: 0.62 -1.71 2.49; Ga 19: -2.69 -1.46 0.55; O 137: -2.97 -0.40 -0.96; Zn 69: -0.88 -0.74 3.25; O 151: 2.69 0.63 2.11; O 98: 1.68 -2.97 0.52; Ga 6: -1.17 2.75 1.89; Ga 29: 2.50 -0.70 -2.36; O 158: 1.84 2.65 -1.42; Ga 46: 1.41 2.03 2.72; O 136: 0.64 0.59 3.69; O 92: 1.45 0.50 -3.37; Ga 7: 3.72 0.36 0.61; O 89: -1.48 0.25 -3.46; Ga 23: -1.89 1.90 -2.76; Ga 0: 2.08 -0.71 3.28; Zn 70: -2.55 -1.22 -2.67; Ga 15: -3.12 1.25 2.06", "about_this_form": ["A wider search in r²SCAN has since found a lower form at this site and charge.", "Its H is bonded as at charge +1, and metals nearby trap the two further electrons. Except in Ga-rich films with no In, such forms nearly always lie over their site's form at +1 in HSE06, even with the Fermi level at the conduction edge."], "nuclei": [{"nucleus": "²H of atom 167", "is": "an H on metal", "neighbours_(and_how_many_O_each_metal_has)": "Ga at 1.63 Å (4 O), Zn at 1.75 Å (3 O); nearest O at 2.62 and 2.68 Å", "C_Q_MHz": {"r²SCAN": 0.077, "LAK": 0.08, "HSE06": 0.08}, "η": {"r²SCAN": 0.25, "LAK": 0.24, "HSE06": 0.24}}, {"nucleus": "¹⁷O of atom 100", "is": "the most changed O within 4 Å", "neighbours_(and_how_many_O_each_metal_has)": "Ga at 1.81 Å (4 O), Ga at 1.90 Å (3 O), Zn at 1.90 Å (4 O)", "from_the_defect_Å": 2.82, "in_the_perfect_film": "Ga at 1.82 Å (4 O), Ga at 1.83 Å (4 O), Zn at 1.92 Å (4 O)", "moved_from_there_Å": 0.17, "in_the_perfect_film_in_r²SCAN": {"C_Q_MHz": 5.33, "η": 0.22}, "C_Q_MHz": {"r²SCAN": 5.4, "LAK": 5.03, "HSE06": 5.61}, "η": {"r²SCAN": 0.09, "LAK": 0.07, "HSE06": 0.1}}, {"nucleus": "⁷¹Ga of atom 33", "is": "the nearest metal to an H on metal", "neighbours": "O at 1.89, 1.90, 2.08 and 2.12 Å; H at 1.63 Å; nearest metal Ga at 2.96 Å", "from_the_defect_Å": 1.63, "in_the_perfect_film": "O at 1.84, 1.87, 1.87, 1.96 and 2.10 Å; nearest metal Ga at 2.81 Å", "moved_from_there_Å": 0.29, "in_the_perfect_film_in_r²SCAN": {"C_Q_MHz": -18.4, "η": 0.24}, "C_Q_MHz": {"r²SCAN": -23.4, "LAK": -23.8, "HSE06": -24.1}, "η": {"r²SCAN": 0.39, "LAK": 0.38, "HSE06": 0.39}}, {"nucleus": "⁷¹Ga of atom 6", "is": "a metal with a share of the trapped electrons", "neighbours": "O at 1.87, 1.90 and 1.93 Å; nearest metal Ga at 2.46 Å", "from_the_defect_Å": 3.48, "in_the_perfect_film": "O at 1.84, 1.87, 1.87, 1.89 and 2.30 Å; nearest metal Ga at 2.78 Å", "moved_from_there_Å": 1.86, "s_electrons_gained_in_r²SCAN": 0.13, "in_the_perfect_film_in_r²SCAN": {"C_Q_MHz": -14.6, "η": 0.69}, "C_Q_MHz": {"r²SCAN": -24.5, "LAK": -26.0, "HSE06": -25.7}, "η": {"r²SCAN": 0.76, "LAK": 0.72, "HSE06": 0.74}}, {"nucleus": "⁷¹Ga of atom 15", "is": "a metal with a share of the trapped electrons", "neighbours": "O at 1.90, 1.90 and 1.92 Å; nearest metal Ga at 2.46 Å", "from_the_defect_Å": 3.9, "in_the_perfect_film": "O at 1.82, 1.83, 1.84 and 1.85 Å; nearest metal Ga at 3.01 Å", "moved_from_there_Å": 1.34, "s_electrons_gained_in_r²SCAN": 0.08, "in_the_perfect_film_in_r²SCAN": {"C_Q_MHz": -7.6, "η": 0.29}, "C_Q_MHz": {"r²SCAN": 18.5, "LAK": 19.2, "HSE06": 19.2}, "η": {"r²SCAN": 0.77, "LAK": 0.86, "HSE06": 0.8}}], "other_atoms_within_4_Å": {"columns": "the atom (and its neighbours), its distance from the defect in Å, C_Q in MHz in the perfect film in r²SCAN, the same here in r²SCAN, LAK and HSE06, and η here in r²SCAN", "rows": ["Zn 60 (3 O and 1 H, was 4 O) 1.75 20.3 13.4 13.5 13.2 0.31", "O 108 (Ga3) 2.62 4.73 4.57 4.23 4.79 0.63", "O 74 (Ga2Zn) 2.68 2.73 3.84 3.58 4.06 0.70", "O 165 (Ga3) 2.68 4.86 5.82 5.52 6.00 0.23", "O 83 (Ga3) 2.82 4.40 4.66 4.34 4.88 0.49", "O 152 (GaZn2) 2.99 4.85 5.03 4.65 5.20 0.42", "O 91 (Ga2Zn) 3.02 4.72 2.86 2.68 3.01 0.89", "Ga 19 (4 O) 3.11 16.9 17.7 17.9 18.3 0.14", "O 137 (Ga2Zn) 3.14 5.15 4.68 4.31 4.89 0.65", "Zn 69 (4 O) 3.37 24.1 30.0 30.6 30.5 0.18", "O 151 (Ga3) 3.40 5.22 5.14 4.83 5.33 0.55", "O 98 (Ga3) 3.45 5.94 5.89 5.55 6.07 0.50", "Ga 29 (5 O) 3.51 11.3 -14.8 -14.9 -15.5 0.82", "O 158 (Ga2Zn) 3.52 5.28 5.73 5.33 5.93 0.69", "Ga 46 (5 O) 3.59 16.4 12.5 12.7 13.0 0.45", "O 136 (Ga2Zn2) 3.70 -2.83 -2.53 -2.38 -2.63 0.82", "O 92 (Ga3) 3.70 5.12 4.93 4.54 5.17 0.68", "Ga 7 (4 O) 3.76 -5.3 -7.6 -7.6 -8.0 0.23", "O 89 (Ga2Zn) 3.77 5.43 5.35 4.87 5.59 0.60", "Ga 23 (4 O) 3.85 -18.3 -17.2 -17.2 -18.0 0.15", "Ga 0 (5 O) 3.87 -9.7 -13.2 -13.3 -13.6 0.30", "Zn 70 (4 O) 3.89 19.0 16.6 16.8 16.8 0.35"]}, "run_times": ["r²SCAN ground state, with core levels and field gradients, in VASP, 2 runs (168 atoms): 570 to 736 s each on 16 vCPUs (AMD EPYC).", "LAK ground state, with core levels and field gradients, in VASP (168 atoms): 731 s on 16 vCPUs (AMD EPYC).", "HSE06 ground state, with core levels and field gradients, in VASP (168 atoms): 1,999 s on 16 vCPUs (Intel Xeon)."]}